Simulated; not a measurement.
{"series": "recombinative desorption, as the site changes (reaction: I* + H* → HI(g); crystal: Si; face: (001)-2×1; cover of the other sites: H; site's atoms: Ge and Ge)", "what_changes": "the site", "about": "These values are gathered from the members' own records, and the series may have further members that aren't given here. A pair of members is compared in the methods that have both. The methods disagree on it if two put it in opposite orders, each by more than any stated margin, and it's otherwise too close to tell if one is within that margin. Signs are counted likewise. A percentage is null where the mean size is within the margin. Agreement between methods doesn't show that they're right.", "quantities": [{"quantity": "the largest rise on the whole way from the reactants to the products, any desorption included, in eV", "methods_and_checks": [{"for": ["at neighbouring atoms of two dimers in one row (Ge–I and Ge–H)"], "about": "Plane-wave PAW DFT on slabs in the DFT code, with no zero-point terms. A learned potential proposed the structures, r²SCAN+rVV10 converged them, and any other method is a single point on those. This sort of step missed our check against measurements. Against 6 measured barriers to the desorption of H₂ from Si, Ge and diamond, and of HCl and HBr from Ge, with zero-point terms added and the lowest of our mechanisms for each, r²SCAN+rVV10 was off by 0.33 eV on average (15% of their mean size), and too high in 4. On the same structures the error was 0.34 eV (15%) in HSE06-D3(BJ), 0.43 eV (19%) in rev-vdW-DF2, 0.49 eV (21%) in RPBE. Of 8 differences over 0.3 eV between those cases, r²SCAN+rVV10 had the right sign in 8, and was off by 0.63 eV (39%) on average. Most of the references rest on desorption peaks with an assumed prefactor, and are uncertain by about 15%. The largest misses, on diamond, are each for one mechanism. RPBE has no dispersion term, so can put a state that dispersion binds, as it does a large adsorbed molecule, far too high. The methods' agreement is therefore also counted without it."}, {"for": ["at the two atoms of one dimer (Ge–I and Ge–H)"], "about": "Plane-wave PAW DFT on slabs in the DFT code, with no zero-point terms. A learned potential proposed the structures, r²SCAN+rVV10 converged them, and any other method is a single point on those. This sort of step missed our check against measurements. Against 6 measured barriers to the desorption of H₂ from Si, Ge and diamond, and of HCl and HBr from Ge, with zero-point terms added and the lowest of our mechanisms for each, r²SCAN+rVV10 was off by 0.33 eV on average (15% of their mean size), and too high in 4. On the same structures the error was 0.34 eV (15%) in HSE06-D3(BJ), 0.43 eV (19%) in rev-vdW-DF2, 0.49 eV (21%) in RPBE. Of 8 differences over 0.3 eV between those cases, r²SCAN+rVV10 had the right sign in 8, and was off by 0.63 eV (39%) on average. Most of the references rest on desorption peaks with an assumed prefactor, and are uncertain by about 15%. The largest misses, on diamond, are each for one mechanism. RPBE has no dispersion term, so can put a state that dispersion binds, as it does a large adsorbed molecule, far too high. The methods' agreement is therefore also counted without it. A value “on a cluster” is a hybrid's on the slab, corrected to the named method on a cluster that is cut from it, and so isn't independent of that hybrid's."}], "members": [{"member": "at neighbouring atoms of two dimers in one row (Ge–I and Ge–H)", "note": "No saddle was found.", "r²SCAN+rVV10": 2.71, "HSE06-D3(BJ)": 2.85, "rev-vdW-DF2": 2.55, "RPBE": 2.14}, {"member": "at the two atoms of one dimer (Ge–I and Ge–H)", "note": "Its own record lists a doubt.", "r²SCAN+rVV10": 2.53, "CCSD(T) on a cluster": 2.56, "HSE06-D3(BJ)": 2.62, "rev-vdW-DF2": 2.23, "ωB97M-V on a cluster": 2.61}], "agreement": {"margin": 0.03, "all methods but RPBE and CCSD(T) on a cluster and ωB97M-V on a cluster": {"on_each_member's_sign": {"agree": 2, "disagree": 0}, "on_each_pair's_order": {"agree": 1, "disagree": 0}}, "all methods": {"on_each_member's_sign": {"agree": 2, "disagree": 0}, "on_each_pair's_order": {"agree": 1, "disagree": 0}}, "HSE06-D3(BJ) against r²SCAN+rVV10": {"on_each_member's_sign": {"agree": 2, "disagree": 0}, "on_each_pair's_order": {"agree": 1, "disagree": 0}, "mean_difference": 0.115, "mean_absolute_difference_as_percent_of_the_mean_size": 4.4, "mean_absolute_difference_in_changes_between_members_as_percent_of_their_mean_size": 27.8}, "rev-vdW-DF2 against r²SCAN+rVV10": {"on_each_member's_sign": {"agree": 2, "disagree": 0}, "on_each_pair's_order": {"agree": 1, "disagree": 0}, "mean_difference": -0.23, "mean_absolute_difference_as_percent_of_the_mean_size": 8.8, "mean_absolute_difference_in_changes_between_members_as_percent_of_their_mean_size": 77.8}}}, {"quantity": "the reaction energy, in eV", "methods_and_checks": [{"for": ["at neighbouring atoms of two dimers in one row (Ge–I and Ge–H)"], "about": "Plane-wave PAW DFT on slabs in the DFT code, with no zero-point terms. A learned potential proposed the structures, r²SCAN+rVV10 converged them, and any other method is a single point on those. This sort of step missed our check against measurements. Against 6 measured barriers to the desorption of H₂ from Si, Ge and diamond, and of HCl and HBr from Ge, with zero-point terms added and the lowest of our mechanisms for each, r²SCAN+rVV10 was off by 0.33 eV on average (15% of their mean size), and too high in 4. On the same structures the error was 0.34 eV (15%) in HSE06-D3(BJ), 0.43 eV (19%) in rev-vdW-DF2, 0.49 eV (21%) in RPBE. Of 8 differences over 0.3 eV between those cases, r²SCAN+rVV10 had the right sign in 8, and was off by 0.63 eV (39%) on average. Most of the references rest on desorption peaks with an assumed prefactor, and are uncertain by about 15%. The largest misses, on diamond, are each for one mechanism. RPBE has no dispersion term, so can put a state that dispersion binds, as it does a large adsorbed molecule, far too high. The methods' agreement is therefore also counted without it."}, {"for": ["at the two atoms of one dimer (Ge–I and Ge–H)"], "about": "Plane-wave PAW DFT on slabs in the DFT code, with no zero-point terms. A learned potential proposed the structures, r²SCAN+rVV10 converged them, and any other method is a single point on those. This sort of step missed our check against measurements. Against 6 measured barriers to the desorption of H₂ from Si, Ge and diamond, and of HCl and HBr from Ge, with zero-point terms added and the lowest of our mechanisms for each, r²SCAN+rVV10 was off by 0.33 eV on average (15% of their mean size), and too high in 4. On the same structures the error was 0.34 eV (15%) in HSE06-D3(BJ), 0.43 eV (19%) in rev-vdW-DF2, 0.49 eV (21%) in RPBE. Of 8 differences over 0.3 eV between those cases, r²SCAN+rVV10 had the right sign in 8, and was off by 0.63 eV (39%) on average. Most of the references rest on desorption peaks with an assumed prefactor, and are uncertain by about 15%. The largest misses, on diamond, are each for one mechanism. RPBE has no dispersion term, so can put a state that dispersion binds, as it does a large adsorbed molecule, far too high. The methods' agreement is therefore also counted without it. A value “on a cluster” is a hybrid's on the slab, corrected to the named method on a cluster that is cut from it, and so isn't independent of that hybrid's."}], "members": [{"member": "at neighbouring atoms of two dimers in one row (Ge–I and Ge–H)", "r²SCAN+rVV10": 2.71, "HSE06-D3(BJ)": 2.85, "rev-vdW-DF2": 2.55, "RPBE": 2.14}, {"member": "at the two atoms of one dimer (Ge–I and Ge–H)", "note": "Its own record lists a doubt.", "r²SCAN+rVV10": 2.53, "CCSD(T) on a cluster": 2.56, "HSE06-D3(BJ)": 2.62, "rev-vdW-DF2": 2.19, "RPBE": 1.79, "ωB97M-V on a cluster": 2.61}], "agreement": {"margin": 0.03, "all methods but RPBE and CCSD(T) on a cluster and ωB97M-V on a cluster": {"on_each_member's_sign": {"agree": 2, "disagree": 0}, "on_each_pair's_order": {"agree": 1, "disagree": 0}}, "all methods": {"on_each_member's_sign": {"agree": 2, "disagree": 0}, "on_each_pair's_order": {"agree": 1, "disagree": 0}}, "HSE06-D3(BJ) against r²SCAN+rVV10": {"on_each_member's_sign": {"agree": 2, "disagree": 0}, "on_each_pair's_order": {"agree": 1, "disagree": 0}, "mean_difference": 0.115, "mean_absolute_difference_as_percent_of_the_mean_size": 4.4, "mean_absolute_difference_in_changes_between_members_as_percent_of_their_mean_size": 27.8}, "rev-vdW-DF2 against r²SCAN+rVV10": {"on_each_member's_sign": {"agree": 2, "disagree": 0}, "on_each_pair's_order": {"agree": 1, "disagree": 0}, "mean_difference": -0.25, "mean_absolute_difference_as_percent_of_the_mean_size": 9.5, "mean_absolute_difference_in_changes_between_members_as_percent_of_their_mean_size": 100.0}, "RPBE against r²SCAN+rVV10": {"on_each_member's_sign": {"agree": 2, "disagree": 0}, "on_each_pair's_order": {"agree": 1, "disagree": 0}, "mean_difference": -0.655, "mean_absolute_difference_as_percent_of_the_mean_size": 25.0, "mean_absolute_difference_in_changes_between_members_as_percent_of_their_mean_size": 94.4}}}]}